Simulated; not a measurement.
{"step": "CH3CH2CH3* → CH3CH2CH2* + H*", "face": "MnP-type RhSi(011)", "about": "Part of a network of reactions for the thermal atomic layer deposition of RhSi on itself. The slab was cut from the crystal at rev-vdW-DF2's lattice (a = 5.570, b = 3.107, c = 6.393 Å), and is 7.0 Å thick, with its lowest 50% of atoms held and Si outermost. In rev-vdW-DF2 it had the lowest surface energy of 38 endings of 9 low-index faces that aren't polar, each in its smallest cell, at chemical potentials midway between those of the film's equilibria with its two neighbouring solids. In rev-vdW-DF2's tests of this slab with Cl, CO and an adatom, a finer k-mesh than the energies' moved an energy of adsorption by up to 0.02 eV (1.2%), and more held layers by 0.05 eV (3.8%), where the percentages are of those energies' mean size. The film is taken to be this form of the crystal, though it may grow in another, or be amorphous.", "method": "Plane-wave PAW DFT in our DFT code. rev-vdW-DF2 made the structures and vibrations, from starts that learned potentials proposed, and r²SCAN+rVV10, optB88-vdW and RPBE are single points on those structures. optB88-vdW is close kin to rev-vdW-DF2, so their agreement shows little, and RPBE has no dispersion, so it binds large fragments too weakly. A star marks what is adsorbed. Each fragment is alone in its cell on a clean face, where a film that grows is crowded and rough. Energies are electronic, with no zero-point energy unless they say so. The slab is Rh48Si48, with its lowest 48 atoms held, in a cell of 1.58 nm² by 25 Å, with a dipole correction. Its k-mesh is 2×2 shifted for structures and 2×2 shifted for energies, which are extrapolated from a Gaussian smearing of 0.2 eV. Each energy had a search for lower electronic states. rev-vdW-DF2's also tested for a magnet, and the other methods have spin only where it found one. Wavenumbers are with the slab held still, so by the reduced mass the stretch of a bond to one of its atoms is too low, by up to about half where that atom is much the lighter. Reactants and products are each at their lowest found, and apart, from runs that aren't among those timed here. Free molecules and solids were relaxed in rev-vdW-DF2 too, in cells and meshes of their own, and each method has one cutoff for them and the slab. Atoms count as bonded within 1.22 times the sum of their covalent radii plus 0.1 Å, and hollows of different stacking aren't told apart.", "search": "The learned potential PET-MAD began 18 scans and 40 guesses with the bonds half made, and refined the lowest, which it also tried at 24 other places. Another learned potential climbed from 32 copies of the lowest tops. DFT tried 4 of the lowest paths, and a lower one may exist. Moves between sites and conformers are taken to be faster than the step. One calculator jumped between all these structures, which is the likely cause of any warning on its trajectory's energy.", "known_errors": ["Against 15 barriers of small molecules on Ru, Rh, Ir and NiAl, derived from measurements (three are those of functionals that match molecular beams, one of them RPBE), the mean absolute error was 0.41 eV (46% of the mean size) in rev-vdW-DF2, 0.50 (55%) in r²SCAN+rVV10, 0.35 (39%) in optB88-vdW and 0.16 (18%) in RPBE. On average rev-vdW-DF2 put the 7 from the gas 0.56 eV (77%) too low, the 5 splittings on the surface 0.29 eV (31%) too low and the 3 recombinations 0.28 eV (22%) too high. In rev-vdW-DF2, 29 differences between them of over 0.2 eV (0.87 on average) were 58% off, and 86% had the right sign. So rev-vdW-DF2 missed our pass mark (0.2 eV and 25%, with differences under 50% off and 85% right in sign). RPBE met it. Trends between faces are barely tested. No measured case had a halogen, a precursor or a large ligand, or was on Mo or a silicide.", "A random 162 steps were searched again on PET-MAD alone, about three times as hard and from another seed. In rev-vdW-DF2 its top was over 0.1 eV lower (about 14% of a typical barrier) in 24, and that much higher in 11. Only 10 of the lower ones were converged saddles that lead to the products, and those were at most 0.5 eV lower.", "As a test of the program alone, VASP made r²SCAN+rVV10 single points on the same structures for 1099 steps of smaller fragments without spin. Its barriers differed from our DFT code's by a mean 0.004 eV (0.6% of their mean size), and by at most 0.03."], "outcome": "The top is a saddle that was converged on DFT's forces, with a negative curvature along its mode. DFT relaxations from its two sides gave the structures before and after it. Those could stop at 0.05 eV/Å, so either may be a shelf and no true minimum.", "top_above_the_reactants_eV": {"rev-vdW-DF2": 1.15, "r²SCAN+rVV10": 1.13, "optB88-vdW": 1.26, "RPBE": 1.35, "range": "0.22 eV, 18% of their mean size (0.13 eV without RPBE)"}, "top_above_the_free_molecule_eV": {"rev-vdW-DF2": 0.79, "r²SCAN+rVV10": 0.72, "optB88-vdW": 0.82, "RPBE": 1.55, "range": "0.83 eV, 86% of their mean size (0.10 eV without RPBE)", "signs": "agree"}, "reaction_energy_eV": {"rev-vdW-DF2": -0.29, "r²SCAN+rVV10": -0.42, "optB88-vdW": -0.3, "RPBE": -0.13, "range": "0.29 eV, 102% of their mean size (0.13 eV without RPBE)", "signs": "agree"}, "rates": {"about": "By transition-state theory, at kT/h over the highest in free energy of the top and the two sides, with no tunnelling, diffusion or count of equivalent paths. Where two fragments meet, a constant is per site, and is to be multiplied by both coverages. The adsorbate's atoms vibrate harmonically on a rigid slab, with imaginary modes and those under 50 cm⁻¹ raised to that, which understates the entropy of what is loosely bound.", "°C": [200, 300, 400], "forward": {"rev-vdW-DF2_zero_point_change_to_the_top_eV": -0.14, "rev-vdW-DF2_prefactor_over_the_top_at_300_°C_per_s": "3.5e+11", "log10_rate_constant_per_s": {"rev-vdW-DF2": [0.7, 2.6, 3.9], "r²SCAN+rVV10": [1.0, 2.8, 4.1], "optB88-vdW": [-0.4, 1.7, 3.2], "RPBE": [-1.4, 0.8, 2.4], "range": [2.4, 2.0, 1.7], "range_without_RPBE": [1.4, 1.1, 0.9]}}, "backward": {"rev-vdW-DF2_zero_point_change_to_the_top_eV": -0.05, "rev-vdW-DF2_prefactor_over_the_top_at_300_°C_per_s": "1.8e+13", "log10_rate_constant_per_s": {"rev-vdW-DF2": [-1.6, 1.1, 2.9], "r²SCAN+rVV10": [-2.7, 0.1, 2.1], "optB88-vdW": [-2.8, 0.0, 2.1], "RPBE": [-2.0, 0.7, 2.6], "range": [1.2, 1.1, 0.8], "range_without_RPBE": [1.2, 1.1, 0.8]}}, "from_the_gas": {"about": "Of an ideal gas that is trapped at every collision, and then either leaves or takes this step, on 15 sites a nm².", "collisions_per_site_and_s_at_10_Pa": [12000.0, 11000.0, 10000.0], "log10_chance_per_collision": {"rev-vdW-DF2": [-10.9, -9.5, -8.5], "r²SCAN+rVV10": [-10.1, -8.9, -7.9], "optB88-vdW": [-11.1, -9.7, -8.6], "RPBE": [-19.0, -16.2, -14.2], "range": [8.9, 7.3, 6.3], "range_without_RPBE": [1.0, 0.8, 0.7]}}}, "in_rev-vdW-DF2": {"apart": {"CH3CH2CH3*": "no bond to the slab", "CH3CH2CH2*": "C to 1 Si", "H*": "H to 1 Si"}, "along_the_path": {"before": {"eV_against_the_top_on_the_structures_mesh": -1.13, "parting_C8–H10_Å": 1.1, "bonded": "no bond to the slab"}, "top": {"eV_against_the_top_on_the_structures_mesh": 0.0, "parting_C8–H10_Å": 1.49, "bonded": "C to 1 Si; H to 1 Rh and 1 Si"}, "after": {"eV_against_the_top_on_the_structures_mesh": -1.37, "parting_C8–H10_Å": 3.5, "bonded": "C to 1 Si; H to 2 Rh"}}, "at_the_top": {"bonds_to_the_slab_Å": {"C8–Si(s)": [2.18], "H10–Si(s)": [1.7], "H10–Rh(s)": [1.91]}, "own_bonds_Å": {"C1–C5": 1.53, "C5–C8": 1.52}, "bader_charge_e": -0.32, "bader_charges_e": {"C1": 0.02, "C5": 0.06, "C8": -0.38}, "work_function_eV": {"clean": 4.84, "with_it": 4.49}, "d_band_centre_of_the_bonded_atoms_when_clean_eV": -2.07, "largest_move_of_a_slab_atom_Å": 0.12, "wavenumbers_cm-1": "1140i 40 64 92 142 171 247 351 379 707 722 784 876 966 1025 1062 1122 1151 1246 1313 1356 1366 1421 1442 1442 1520 2872 2912 2922 2938 2965 2986 3005", "structure_Å": "C1 0.00 0.00 3.01; H2 -0.21 -0.63 2.13; H3 1.03 -0.21 3.32; H4 -0.67 -0.32 3.82; C5 -0.19 1.48 2.69; H6 0.54 1.80 1.92; H7 0.03 2.09 3.58; C8 -1.60 1.80 2.21; H9 -1.87 2.86 2.37; H10 -1.76 0.87 1.05; H11 -2.38 1.21 2.72; Si(s) -1.95 2.28 0.11; Rh(s) -2.17 -0.07 -0.56"}}, "notes": ["In RPBE the reactant lies above the free molecule at this structure, so that method's rates here mean little.", "No barrier was sought between the gas and its adsorbed state."], "run_times": ["a search for a fragment's poses with the learned potential PET-MAD (107 atoms): 550 s on 16 vCPUs (AMD EPYC).", "a search for a step's saddles with the learned potential PET-MAD (107 atoms): 883 s on 16 vCPUs (AMD EPYC).", "rev-vdW-DF2 search for a saddle and its ends in our DFT code, with the learned potential PET-MAD choosing the steps, 2 runs (107 atoms): 934 to 1,201 s each on 16 vCPUs (AMD EPYC).", "rev-vdW-DF2 relaxation of a slab in our DFT code (96 atoms): 34 s on 16 vCPUs (AMD EPYC).", "rev-vdW-DF2 single point on a slab in our DFT code, with a search for lower electronic states, 3 runs (96 to 107 atoms): 30 to 297 s each on 16 vCPUs (AMD EPYC).", "r²SCAN+rVV10 single point on a slab in our DFT code, with a search for lower electronic states, 2 runs (96 to 107 atoms): 138 to 151 s each on 16 vCPUs (AMD EPYC).", "optB88-vdW single point on a slab in our DFT code, with a search for lower electronic states, 2 runs (96 to 107 atoms): 26 to 36 s each on 16 vCPUs (AMD EPYC).", "RPBE single point on a slab in our DFT code, with a search for lower electronic states, 2 runs (96 to 107 atoms): 19 to 45 s each on 16 vCPUs (AMD EPYC).", "searches for saddles and their ends with a learned potential, and not DFT (107 atoms): 35 s on one shared H100.", "rev-vdW-DF2 force constants of an adsorbate by finite differences in our DFT code, 2 runs (107 atoms): 519 to 749 s each on 16 vCPUs (AMD EPYC)."]}